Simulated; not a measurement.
{"step": "Me-amd* → CH3CNCH3* + CH3N*", "abbreviations": {"Me-amd": "N,N'-dimethylacetamidinate, C4H9N2"}, "face": "IrSi(011)", "about": "Part of a network of reactions for the thermal atomic layer deposition of IrSi on itself. The slab was cut from the crystal at rev-vdW-DF2's lattice (a = 5.556, b = 3.295, c = 6.265 Å), and is 7.4 Å thick, with its lowest 50% of atoms held and Si outermost. In rev-vdW-DF2 it had the lowest surface energy, by only 1 to 3%, of 38 endings of 9 low-index faces that aren't polar, each in its smallest cell, at chemical potentials midway between those of the film's equilibria with its two neighbouring solids. In rev-vdW-DF2's tests of this slab with Cl, CO and an adatom, a finer k-mesh than the energies' moved an energy of adsorption by up to 0.03 eV (1.6%), and more held layers by 0.07 eV (4.1%), where the percentages are of those energies' mean size.", "method": "Plane-wave PAW DFT in our DFT code. rev-vdW-DF2 made the structures and vibrations, from starts that learned potentials proposed, and r²SCAN+rVV10, optB88-vdW and RPBE are single points on those structures. optB88-vdW is close kin to rev-vdW-DF2, so their agreement shows little, and RPBE has no dispersion, so it binds large fragments too weakly. A star marks what is adsorbed. Each fragment is alone in its cell on a clean face, where a film that grows is crowded and rough. Energies are electronic, with no zero-point energy unless they say so. The slab is Ir48Si48, with its lowest 48 atoms held, in a cell of 1.57 nm² by 25 Å, with a dipole correction. Its k-mesh is 2×2 shifted for structures and 2×2 shifted for energies, which are extrapolated from a Gaussian smearing of 0.2 eV. Each energy had a search for lower electronic states. rev-vdW-DF2's also tested for a magnet, and the other methods have spin only where it found one. Wavenumbers are with the slab held still, so by the reduced mass the stretch of a bond to one of its atoms is too low, by up to about half where that atom is much the lighter. Reactants and products are each at their lowest found, and apart, from runs that aren't among those timed here. Atoms count as bonded within 1.22 times the sum of their covalent radii plus 0.1 Å, and hollows of different stacking aren't told apart.", "search": "The learned potential PET-MAD began 18 scans and 40 guesses with the bonds half made, and refined the lowest, which it also tried at 24 other places. Another learned potential climbed from 32 copies of the lowest tops. DFT tried 2 of the lowest paths, and a lower one may exist. Moves between sites and conformers are taken to be faster than the step. One calculator jumped between all these structures, which is the likely cause of any warning on its trajectory's energy.", "known_errors": ["Against 15 barriers of small molecules on Ru, Rh, Ir and NiAl, derived from measurements (three are those of functionals that match molecular beams, one of them RPBE), the mean absolute error was 0.41 eV (46% of the mean size) in rev-vdW-DF2, 0.50 (55%) in r²SCAN+rVV10, 0.35 (39%) in optB88-vdW and 0.16 (18%) in RPBE. On average rev-vdW-DF2 put the 7 from the gas 0.56 eV (77%) too low, the 5 splittings on the surface 0.29 eV (31%) too low and the 3 recombinations 0.28 eV (22%) too high. In rev-vdW-DF2, 29 differences between them of over 0.2 eV (0.87 on average) were 58% off, and 86% had the right sign. So rev-vdW-DF2 missed our pass mark (0.2 eV and 25%, with differences under 50% off and 85% right in sign). RPBE met it. Trends between faces are barely tested. No measured case had a halogen, a precursor or a large ligand, or was on Mo or a silicide.", "A random 162 steps were searched again on PET-MAD alone, about three times as hard and from another seed. In rev-vdW-DF2 its top was over 0.1 eV lower (about 14% of a typical barrier) in 24, and that much higher in 11. Only 10 of the lower ones were converged saddles that lead to the products, and those were at most 0.5 eV lower.", "As a test of the program alone, VASP made r²SCAN+rVV10 single points on the same structures for 1099 steps of smaller fragments without spin. Its barriers differed from our DFT code's by a mean 0.004 eV (0.6% of their mean size), and by at most 0.03."], "outcome": "The top is a saddle that was converged on DFT's forces, with a negative curvature along its mode. DFT relaxations from its two sides gave the structures before and after it. Those could stop at 0.05 eV/Å, so either may be a shelf and no true minimum.", "top_above_the_reactants_eV": {"rev-vdW-DF2": 0.92, "r²SCAN+rVV10": 0.8, "optB88-vdW": 1.08, "RPBE": 1.33, "range": "0.53 eV, 51% of their mean size (0.28 eV without RPBE)"}, "reaction_energy_eV": {"rev-vdW-DF2": 0.52, "r²SCAN+rVV10": 0.46, "optB88-vdW": 0.63, "RPBE": 0.88, "range": "0.42 eV, 67% of their mean size (0.17 eV without RPBE)", "signs": "agree"}, "rates": {"about": "By transition-state theory, at kT/h over the highest in free energy of the top and the two sides, with no tunnelling, diffusion or count of equivalent paths. Where two fragments meet, a constant is per site, and is to be multiplied by both coverages. The adsorbate's atoms vibrate harmonically on a rigid slab, with imaginary modes and those under 50 cm⁻¹ raised to that, which understates the entropy of what is loosely bound.", "°C": [200, 300, 400], "forward": {"rev-vdW-DF2_zero_point_change_to_the_top_eV": -0.1, "rev-vdW-DF2_prefactor_over_the_top_at_300_°C_per_s": "2.8e+12", "log10_rate_constant_per_s": {"rev-vdW-DF2": [3.7, 5.3, 6.4], "r²SCAN+rVV10": [5.0, 6.4, 7.3], "optB88-vdW": [2.0, 3.9, 5.2], "RPBE": [-0.7, 1.6, 3.3], "range": [5.7, 4.8, 4.0], "range_without_RPBE": [3.0, 2.5, 2.1]}}, "backward": {"rev-vdW-DF2_zero_point_change_to_the_top_eV": -0.02, "rev-vdW-DF2_prefactor_over_the_top_at_300_°C_per_s": "3.0e+12", "log10_rate_constant_per_s": {"rev-vdW-DF2": [8.4, 9.1, 9.6], "r²SCAN+rVV10": [9.0, 9.7, 10.1], "optB88-vdW": [7.8, 8.6, 9.2], "RPBE": [7.8, 8.6, 9.2], "range": [1.2, 1.1, 0.9], "range_without_RPBE": [1.2, 1.1, 0.9]}}}, "in_rev-vdW-DF2": {"apart": {"Me-amd*": "N to 1 Si (×2)", "CH3CNCH3*": "C to 1 Ir; N to 1 Si", "CH3N*": "N to 2 Ir and 1 Si"}, "along_the_path": {"before": {"eV_against_the_top_on_the_structures_mesh": -0.26, "parting_C6–N11_Å": 1.52, "bonded": "N to 1 Si; C to 1 Ir; N to 1 Ir and 1 Si"}, "top": {"eV_against_the_top_on_the_structures_mesh": 0.0, "parting_C6–N11_Å": 2.01, "bonded": "N to 1 Si; C to 1 Ir and 1 Si; N to 1 Ir and 1 Si"}, "after": {"eV_against_the_top_on_the_structures_mesh": -0.41, "parting_C6–N11_Å": 2.96, "bonded": "N to 1 Si; C to 1 Ir; N to 1 Ir and 1 Si"}}, "at_the_top": {"bonds_to_the_slab_Å": {"N5–Si(s)": [1.76], "C6–Ir(s)": [2.14], "C6–Si(s)": [2.39], "N11–Si(s)": [1.73], "N11–Ir(s)": [2.22]}, "own_bonds_Å": {"C1–N5": 1.46, "N5–C6": 1.36, "C6–C7": 1.5, "N11–C12": 1.45}, "bader_charge_e": -1.44, "bader_charges_e": {"C1": 0.35, "N5": -1.44, "C6": 0.43, "C7": 0.03, "N11": -1.31, "C12": 0.34}, "work_function_eV": {"clean": 4.95, "with_it": 4.25}, "d_band_centre_of_the_bonded_atoms_when_clean_eV": -2.11, "largest_move_of_a_slab_atom_Å": 0.24, "wavenumbers_cm-1": "239i 78 124 128 149 156 206 209 216 269 279 319 371 405 440 583 675 889 973 1046 1067 1076 1088 1095 1141 1194 1320 1345 1376 1403 1413 1415 1421 1431 1437 1451 2890 2916 2925 2952 2972 2978 2983 3008 3022", "structure_Å": "C1 0.00 0.00 2.98; H2 0.91 -0.07 3.61; H3 -0.44 -1.00 2.89; H4 -0.73 0.65 3.48; N5 0.29 0.49 1.64; C6 0.87 1.68 1.34; C7 0.82 2.78 2.35; H8 -0.23 3.12 2.44; H9 1.42 3.65 2.04; H10 1.16 2.44 3.34; N11 2.82 1.24 1.17; C12 3.63 0.76 2.27; H13 3.25 -0.21 2.63; H14 4.68 0.62 1.96; H15 3.60 1.49 3.11; Si(s) 0.39 -0.29 0.07; Ir(s) 0.74 2.04 -0.77; Ir(s) 2.71 0.04 -0.69; Si(s) 3.04 2.47 -0.03"}}, "run_times": ["a search for a fragment's poses with the learned potential PET-MAD (111 atoms): 761 s on 16 vCPUs (AMD EPYC).", "a search for a step's saddles with the learned potential PET-MAD (111 atoms): 696 s on 16 vCPUs (AMD EPYC).", "rev-vdW-DF2 search for a saddle and its ends in our DFT code, with the learned potential PET-MAD choosing the steps (111 atoms): 752 s on 16 vCPUs (AMD EPYC).", "rev-vdW-DF2 relaxation of a slab in our DFT code (96 atoms): 55 s on 16 vCPUs (AMD EPYC).", "rev-vdW-DF2 single point on a slab in our DFT code, with a search for lower electronic states, 3 runs (96 to 111 atoms): 29 to 361 s each on 16 vCPUs (AMD EPYC).", "r²SCAN+rVV10 single point on a slab in our DFT code, with a search for lower electronic states, 2 runs (96 to 111 atoms): 116 to 181 s each on 16 vCPUs (AMD EPYC).", "optB88-vdW single point on a slab in our DFT code, with a search for lower electronic states, 2 runs (96 to 111 atoms): 31 to 44 s each on 16 vCPUs (AMD EPYC).", "RPBE single point on a slab in our DFT code, with a search for lower electronic states, 2 runs (96 to 111 atoms): 21 to 30 s each on 16 vCPUs (AMD EPYC).", "searches for saddles and their ends with a learned potential, and not DFT (111 atoms): 28 s on one shared H100.", "rev-vdW-DF2 force constants of an adsorbate by finite differences in our DFT code, 3 runs (111 atoms): 628 to 1,278 s each on 16 vCPUs (AMD EPYC, Intel Xeon)."]}